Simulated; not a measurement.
{"formula": "ScZn12", "space_group": "I4/mmm", "property": "vacancy", "of": {"defect": "Sc vacancy", "charge": 0}, "method": {"name": "r²SCAN supercell, relaxed in a fixed cell", "program": "dft", "known_error": "In 25 pure metals the vacancy's energy was 0.3 eV from the measured one on average and up to 1.1 eV off; no alloy or metallic compound was checked, and of magnetic compounds only two oxides, whose O vacancies were 0.3 and 0.9 eV too high."}, "notes": ["It is in a supercell of 52 atoms that repeats every 10.0 Å.", "In the compound the chemical potential of Sc is at most its element's, and wherever it is lower, the vacancy costs less by as much."], "values": {"formation_energy_with_its_atom_put_in_its_element_eV": 3.12, "the_same_with_no_atom_moved_eV": 3.17, "element_as": "hcp Sc (space group P6_3/mmc, ferromagnetic in r²SCAN, unlike the real metal; the moments lower that metal by about 40 meV per Sc atom)", "change_of_net_moment_muB": 0.0}, "structure": {"cell": {"a": 8.656, "c": 5.095}, "sites": [["Sc", "2a", 0, 0, 0], ["Zn", "8f", 0.25, 0.25, 0.25], ["Zn", "8i", 0.3519, 0, 0], ["Zn", "8j", 0.2858, 0.5, 0]], "relaxed_in": "r²SCAN", "starting_structure": "a measured one from the Crystallography Open Database"}, "ground_state": {"method": "r²SCAN", "program": "dft", "energy_above_hull_meV_per_atom": 0, "magnetic_order": "none"}, "notes_on_the_results": {"notes": ["Relaxing moves the nearest atoms: 20 Zn by 0.01 Å inwards on average.", "A learned potential (PET-OMat) gave DFT its first guess, and found no other low minimum by pushing the atoms around this vacancy."]}, "run_times": {"this_property": ["The learned potential PET-OMat, relaxations of a supercell with a vacancy (51 atoms, 1 defect position): 29 s on 16 vCPUs (Intel Xeon).", "r²SCAN relaxation in a fixed cell, 2 runs (3×3×3 k-mesh, 4 steps): 17 s (52 atoms) and 19 s (51 atoms) on 16 vCPUs (AMD EPYC).", "r²SCAN single point, 4 runs: from 9 s (13 atoms, 768 k-points) to 38 s (51 atoms, 192 k-points) on 16 vCPUs (AMD EPYC), summing to 90 s.", "r²SCAN single point, 2 runs: 8 s (13 atoms, 108 k-points) and 32 s (51 atoms, 3×3×3 k-mesh) on 4 vCPUs (AMD EPYC).", "Together these used 44 vCPU-minutes.", "Its runs, timed or not, include those on the perfect crystal, but not any shared ones behind its element's energy."]}}